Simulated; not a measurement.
{"formula": "Y2O2(CO3)", "space_group": "Cmcm", "property": "phonon spectrum", "method": {"name": "harmonic phonons by finite displacements in r²SCAN", "program": "The DFT code for the forces and phonopy 4.13 for the interpolation, with our own scripts for the force constants and sums", "known_error": "In our tests of r²SCAN on insulators without moments, the highest optical frequency at Γ, without any longitudinal shift, was typically 1.3% from the measured one (91 crystals) and the entropy at 298 K 1.2% (62), with nine in ten within about 6 and 4%, but one soft polar mode was 30% too low."}, "notes": ["The force constants are from frozen waves at 6 distinct wavevectors, on a superlattice that is at least 7 Å across.", "The LO–TO splitting is from Born charges and ε∞ found by perturbation theory with r²SCAN.", "On a superlattice under 10 Å across the displacements may be off by 5% or more, since it has few of the long waves on which they rest.", "The sums over the modes are given whether or not the crystal survives to each temperature, and leave out anharmonicity and thermal expansion.", "An instability between the calculated wavevectors could be missed, as could a weak one to a uniform strain.", "The Debye temperature is that of a Debye spectrum with the same mean frequency, and can lie far from the usual one, which rests on the sound waves.", "The dispersion's lines are in the reciprocal axes of the conventional cell, and run from Γ up to the wave that doubles the primitive cell. A point with * is interpolated, which is least sure for the lowest branches, and can make a real mode imaginary. At ζ = 0 the longitudinal modes have their shift for that direction. On a superlattice under 10 Å across, a low mode with * can be off by half or more, as one was in our test of HfVGe.", "Wavevectors q are in the reciprocal axes of the conventional cell. After ≡ comes the shortest equivalent one.", "The remaining notes are on the crystal's structure and ground state.", "The gap in r²SCAN is typically 20 to 30% too narrow, by our tests."], "caution": "The crystal's structure or ground state is in some doubt; see the notes after the results.", "values": {"has_imaginary_modes": false, "highest_frequency_cm-1": 1577, "optical_frequencies_at_gamma_cm-1": [58, 77, 109, 111, 126, 129, 156, 162, 163, 173, 174, 174, 234, 269, 269, 286, 287, 292, 293, 297, 363, 368, 374, 382, 390, 422, 422, 428, 431, 452, 465, 471, 576, 673, 674, 759, 761, 848, 848, 1110, 1110, 1469, 1469, 1481, 1577], "frequencies_at_zone_boundary_cm-1": {"q = (0, 0, 1/2)": [37, 37, 49, 49, 85, 85, 119, 119, 123, 123, 162, 162, 173, 173, 231, 231, 267, 267, 286, 286, 294, 294, 351, 351, 375, 375, 386, 386, 423, 423, 430, 430, 468, 468, 577, 577, 674, 674, 761, 761, 848, 848, 1110, 1110, 1469, 1469, 1577, 1577], "q = (1, 0, 0) ≡ (0, 1, 0)": [86, 86, 96, 119, 120, 142, 146, 159, 161, 162, 180, 202, 214, 214, 223, 234, 251, 268, 273, 282, 289, 291, 291, 316, 337, 354, 373, 374, 379, 380, 430, 433, 489, 490, 522, 530, 648, 648, 774, 776, 848, 848, 1110, 1110, 1445, 1446, 1575, 1576], "q = (1, 0, 1/2) ≡ (0, 1, 1/2)": [86, 86, 118, 118, 120, 120, 149, 149, 160, 160, 202, 202, 212, 212, 223, 223, 261, 261, 283, 283, 284, 284, 304, 304, 347, 347, 372, 372, 381, 381, 432, 432, 490, 490, 526, 526, 648, 648, 775, 775, 848, 848, 1110, 1110, 1446, 1446, 1576, 1576], "q = (1/2, 1/2, 0)": [104, 105, 110, 124, 141, 143, 156, 159, 173, 176, 207, 209, 216, 219, 236, 241, 243, 254, 255, 257, 270, 290, 301, 304, 323, 331, 376, 386, 390, 409, 433, 434, 499, 500, 532, 536, 661, 661, 765, 765, 860, 860, 1108, 1108, 1435, 1436, 1506, 1507], "q = (1/2, 1/2, 1/2)": [105, 105, 117, 117, 146, 146, 157, 157, 171, 171, 204, 204, 224, 224, 239, 239, 249, 249, 254, 254, 281, 281, 302, 302, 327, 327, 379, 379, 402, 402, 433, 433, 499, 499, 534, 534, 661, 661, 765, 765, 860, 860, 1108, 1108, 1436, 1436, 1506, 1506]}, "dispersion_cm-1": {"(ζ, 0, 0)": {"ζ = 0": [0, 0, 0, 58, 77, 109, 111, 126, 129, 156, 161, 163, 174, 174, 207, 234, 269, 269, 287, 292, 293, 297, 308, 363, 368, 374, 390, 422, 423, 428, 431, 452, 465, 471, 545, 576, 673, 674, 759, 761, 848, 856, 1110, 1110, 1469, 1469, 1481, 1577], "ζ = 1/2*": [103, 103, 116, 141, 145, 151, 160, 166, 168, 203, 215, 218, 222, 222, 225, 239, 241, 250, 258, 260, 263, 265, 295, 300, 335, 338, 366, 379, 381, 403, 454, 457, 507, 509, 510, 514, 662, 662, 764, 764, 861, 862, 1108, 1108, 1436, 1438, 1501, 1502], "ζ = 1": [86, 86, 96, 119, 120, 142, 146, 159, 161, 162, 180, 202, 214, 214, 223, 234, 251, 268, 273, 282, 289, 291, 291, 316, 337, 354, 373, 374, 379, 380, 430, 433, 489, 490, 522, 530, 648, 648, 774, 776, 848, 848, 1110, 1110, 1445, 1446, 1575, 1576]}, "(0, ζ, 0)": {"ζ = 0": [0, 0, 0, 58, 77, 109, 111, 126, 129, 158, 161, 173, 174, 174, 217, 234, 269, 269, 286, 287, 292, 293, 297, 363, 374, 382, 390, 422, 423, 428, 431, 452, 465, 471, 514, 576, 674, 676, 759, 761, 848, 848, 1110, 1113, 1469, 1481, 1538, 1577], "ζ = 1/2*": [80, 88, 89, 107, 115, 119, 136, 138, 142, 158, 165, 192, 210, 211, 223, 224, 242, 255, 273, 282, 283, 287, 302, 306, 357, 361, 379, 390, 398, 413, 432, 437, 483, 507, 522, 535, 658, 661, 769, 775, 848, 848, 1110, 1113, 1459, 1483, 1545, 1559], "ζ = 1": [86, 86, 96, 119, 120, 142, 146, 159, 161, 162, 180, 202, 214, 214, 223, 234, 251, 268, 273, 282, 289, 291, 291, 316, 337, 354, 373, 374, 379, 380, 430, 433, 489, 490, 522, 530, 648, 648, 774, 776, 848, 848, 1110, 1110, 1445, 1446, 1575, 1576]}, "(0, 0, ζ)": {"ζ = 0": [0, 0, 0, 58, 77, 109, 111, 126, 129, 156, 161, 163, 173, 174, 174, 258, 269, 269, 286, 287, 292, 297, 337, 363, 368, 380, 382, 390, 422, 423, 428, 431, 465, 471, 576, 578, 673, 674, 761, 761, 848, 848, 1110, 1110, 1469, 1469, 1577, 1577], "ζ = 1/4*": [19, 25, 43, 52, 68, 112, 116, 124, 124, 129, 161, 162, 173, 174, 202, 252, 267, 268, 286, 287, 293, 296, 342, 359, 371, 378, 383, 389, 423, 423, 428, 431, 465, 470, 576, 578, 673, 674, 761, 761, 848, 848, 1110, 1110, 1469, 1469, 1577, 1577], "ζ = 1/2": [37, 37, 49, 49, 85, 85, 119, 119, 123, 123, 162, 162, 173, 173, 231, 231, 267, 267, 286, 286, 294, 294, 351, 351, 375, 375, 386, 386, 423, 423, 430, 430, 468, 468, 577, 577, 674, 674, 761, 761, 848, 848, 1110, 1110, 1469, 1469, 1577, 1577]}}, "density_of_states": {"bin_width_cm-1": 100, "percent_of_modes": [4, 19, 24, 14, 9, 5, 4, 4, 4, 0, 0, 4, 0, 0, 5, 3]}, "mean_frequency_cm-1": 473, "mean_frequency_by_element_cm-1": {"Y": 187, "C": 1021, "O": 478}, "debye_temperature_of_the_mean_frequency_K": 907, "widest_gap_cm-1": 320, "branch_groups": [{"branches": 36, "range_cm-1": [0, 578], "kinetic_energy_percent": {"O": 63, "Y": 33}}, {"branches": 2, "range_cm-1": [648, 676], "kinetic_energy_percent": {"O": 91}}, {"branches": 2, "range_cm-1": [759, 777], "kinetic_energy_percent": {"O": 93}}, {"branches": 2, "range_cm-1": [848, 862], "kinetic_energy_percent": {"C": 77, "O": 23}}, {"branches": 2, "range_cm-1": [1106, 1114], "kinetic_energy_percent": {"O": 99}}, {"branches": 4, "range_cm-1": [1434, 1577], "kinetic_energy_percent": {"C": 72, "O": 28}}], "zero_point_energy_meV_per_atom": 87.9, "vibrational_free_energy_meV_per_atom": {"50 K": 88, "100 K": 87, "200 K": 79, "298 K": 64, "600 K": -15, "1000 K": -170}, "vibrational_entropy_J_per_K_mol_atoms": {"50 K": 0.9, "100 K": 4.1, "200 K": 11.4, "298 K": 17.6, "600 K": 31.3, "1000 K": 42.9}, "isochoric_heat_capacity_J_per_K_mol_atoms": {"50 K": 2.3, "100 K": 7.3, "200 K": 13.8, "298 K": 17.2, "600 K": 21.7, "1000 K": 23.5}, "isochoric_specific_heat_at_298_K_J_per_g_K": 0.511, "mean_on_site_force_constant_N_per_m": {"Y": 219, "C": 914, "O": 312}, "rms_displacement_along_one_axis_at_298_K_Å": {"Y": 0.068, "C": 0.078, "O": 0.091}, "rms_displacement_along_one_axis_at_0_K_Å": {"Y": 0.035, "C": 0.05, "O": 0.058}, "rms_displacement_by_axis_at_298_K_Å": {"Y": {"a": 0.067, "b": 0.073, "c": 0.064}, "C": {"a": 0.078, "b": 0.088, "c": 0.064}, "O": {"a": 0.101, "b": 0.093, "c": 0.075}}}, "structure": {"cell": {"a": 3.766, "b": 6.834, "c": 15.062}, "sites": [["Y", "8f", 0, 0.1654, 0.0933], ["C", "4c", 0, 0.428, 0.25], ["O", "4c", 0, 0.2425, 0.25], ["O", "8f", 0, 0.1633, 0.5576], ["O", "8f", 0, 0.4837, 0.6744]], "relaxed_in": "r²SCAN", "starting_structure": "a calculated one, made by putting other elements into a structure from the Materials Project or the Crystallography Open Database and relaxing it with the learned potential PET-OMat"}, "ground_state": {"method": "r²SCAN", "program": "dft", "energy_above_hull_meV_per_atom": 32, "magnetic_order": "none"}, "notes_on_the_results": {"notes": ["The optical frequencies at Γ are without the shift of the longitudinal modes, which takes none above the highest.", "The zone's boundary is listed only where a wave doubles the cell. The softest mode there has 72% of its kinetic energy on Y and 26% on O, and moves the atoms mostly along a.", "The remaining notes are on the crystal's structure and ground state.", "The crystal lies 32 meV per atom above another structure of this formula, one built by analogy with a form of La₂CO₅, in space group C2/c."]}, "run_times": {"this_property": ["r²SCAN single point, 17 runs (16 atoms, 72 k-points): 11 to 20 s each on 4 vCPUs (AMD EPYC), summing to 5.0 min.", "r²SCAN single point, 49 runs (32 atoms, 36 k-points): 10 to 14 s each on 16 vCPUs (AMD EPYC), summing to 9.8 min.", "r²SCAN DFPT permittivity and Born charges with their ground state (16 atoms, 48 k-points, further k-points of its own for the field's response): 11 s on 16 vCPUs (AMD EPYC).", "phonopy, phonon spectrum and thermal properties from given force constants (16 atoms): 4 s on 4 vCPUs (AMD EPYC).", "phonopy, phonon density of states from given force constants (16 atoms): 3 s on 4 vCPUs (AMD EPYC).", "phonopy, phonon dispersion from given force constants (16 atoms): 2 s on 4 vCPUs (AMD EPYC).", "Together these used 3.0 vCPU-hours."]}}